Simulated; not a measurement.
{"formula": "Ba2Au4In3Bi", "space_group": "P-4m2", "property": "plasma frequency and Fermi velocity", "method": {"name": "r²SCAN", "program": "The DFT code and BoltzTraP2 26.3.1", "known_error": "In our tests on 28 metals, its plasma frequencies missed the measured ones by 13% in the median and were mostly too high, most of all in the magnets Fe and FeSn, at 1.7 and 2.6 times the measured."}, "notes": ["BoltzTraP2 interpolated the bands from 1240 irreducible k-points. The sums over the Fermi surface are at 300 K, without spin–orbit coupling. The plasma frequency is Drude's, unscreened. All electrons are taken to have one mean free path λ, which isn't calculated. Correlations that make electrons heavier are left out."], "structure": {"cell": {"a": 5.032, "c": 10.779}, "sites": [["Ba", "2g", 0, 0.5, 0.2433], ["Au", "1a", 0, 0, 0], ["Au", "1b", 0.5, 0.5, 0], ["Au", "2g", 0, 0.5, 0.6387], ["In", "1c", 0.5, 0.5, 0.5], ["In", "2g", 0, 0.5, 0.8901], ["Bi", "1d", 0, 0, 0.5]], "relaxed_in": "r²SCAN", "starting_structure": "a calculated one from the Alexandria database"}, "values": {"plasma_frequency_eV": 3.38, "rms_fermi_velocity_1e5_m_per_s": 4.32, "resistivity_times_mean_free_path_1e-16_ohm_m2": 22.9, "lowest_plasma_frequency_eV": 2.25, "highest_plasma_frequency_eV": 3.82, "resistivity_times_mean_free_path_along_best_axis_1e-16_ohm_m2": 17.9, "resistivity_times_mean_free_path_along_worst_axis_1e-16_ohm_m2": 53.2}, "ground_state": {"method": "r²SCAN", "program": "dft", "energy_above_hull_meV_per_atom": 65, "magnetic_order": "none"}, "notes_on_the_results": {"notes": ["The plasma frequency is 3.82 eV in the ab plane and 2.25 along c, with a root mean square of 3.38. On their own k-mesh, these sums have 0.64 states per eV and atom at the Fermi level.", "The resistivity times λ is 17.9 × 10⁻¹⁶ Ω m² in the ab plane and 53.2 along c, with a harmonic mean of 22.9."]}, "run_times": {"this_property": ["r²SCAN single point with band energies (10 atoms, 192 k-points, bands at 40 k-points): 65 s on 4 vCPUs (Intel Xeon).", "r²SCAN single point with band energies, 8 runs (10 atoms, 192 k-points): from 19 s (bands at 195 k-points) to 92 s (bands at 1,240 k-points) on 16 vCPUs, summing to 7.1 min.", "BoltzTraP2, band interpolation and Boltzmann transport, 5 runs (10 atoms, 5 bands): from 3 s (40 irreducible k-points) to 12 s (1,240 irreducible k-points) on 4 vCPUs (Intel Xeon), summing to 27 s.", "Together these used 2.0 vCPU-hours."]}}